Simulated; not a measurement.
{"formula": "C15H19CuN3O2", "space_group": "P-1", "property": "refractive index and optical absorption", "method": {"name": "r²SCAN+rVV10 by independent particles, moved to HSE06's gap, without excitons, local fields, phonons or spin–orbit coupling", "program": "dft", "known_error": "We have no test on magnets, and in our tests on 54 other crystals with direct gaps over 1.2 eV, it missed the refractive index measured below the gap by 3% on average."}, "notes": ["The onsets share the error of HSE06's gap. In our tests on nine magnetic oxides of copper, HSE06's gap was always wider than the measured one, by 1.4 eV on average.", "Coordinates of k are in the reciprocal axes of the conventional cell.", "The remaining notes are on the crystal's structure and ground state.", "r²SCAN binds monovalent Cu in oxides too weakly against divalent Cu and the metal, by about 0.1 eV for each Cu atom in our test against measurement. So it makes Cu₂O unstable against CuO and Cu, though the real one is stable.", "Without a U, the gap in r²SCAN+rVV10 of a compound with moments on an open d shell can be several times too narrow.", "r²SCAN+rVV10 can choose the wrong magnetic order, or give one to a crystal that really has none."], "caution": "Some of these results are doubtful; see the notes after them.", "values": {"refractive_index_at_long_wavelengths": 1.82, "electronic_permittivity": 3.32, "refractive_index_at_589_nm": 1.89, "refractive_index_at_589_nm_by_polarisation": {"at 31° from a": 1.6, "at 5° from c": 1.98, "at 34° from b": 2.06}, "birefringence_at_long_wavelengths": 0.393, "birefringence_at_589_nm": 0.46, "abbe_number": 14, "onset_of_direct_absorption_at_1_per_μm_eV": 2.83, "onset_above_band_gap_eV": 0.04, "onset_of_direct_absorption_at_10_per_μm_eV": 3.62, "direct_absorption_at_589_nm_per_μm": 0, "efficiency_of_an_ideal_solar_cell_0.5_μm_thick_by_direct_absorption_percent": 2.8}, "structure": {"cell": {"a": 7.541, "b": 9.36, "c": 10.299, "alpha": 91.84, "beta": 108.12, "gamma": 100.06}, "sites": [["N", "2i", 0.0934, 0.2846, 0.425], ["N", "2i", 0.232, 0.4998, 0.6101], ["N", "2i", 0.2341, 0.3884, 0.2414], ["H", "2i", 0.0324, 0.913, 0.7013], ["H", "2i", 0.0614, 0.7234, 0.9836], ["H", "2i", 0.0716, 0.9093, 0.957], ["H", "2i", 0.0572, 0.6681, 0.2329], ["H", "2i", 0.1065, 0.4999, 0.8184], ["H", "2i", 0.1298, 0.758, 0.759], ["H", "2i", 0.1159, 0.1856, -0.0072], ["H", "2i", 0.1554, 0.8491, 0.3754], ["H", "2i", 0.1334, 0.9409, 0.5214], ["H", "2i", 0.1885, 0.3342, 0.8434], ["H", "2i", 0.2314, 0.0263, 0.2262], ["H", "2i", 0.2713, 0.8029, 0.5412], ["H", "2i", 0.2795, 0.4088, 0.0554], ["H", "2i", 0.3672, 0.1633, 0.3625], ["H", "2i", 0.3645, -0.0185, 0.7782], ["H", "2i", 0.3904, 0.6142, 0.9722], ["H", "2i", 0.3999, 0.1721, 0.2012], ["H", "2i", 0.4205, 0.0972, 0.5789], ["H", "2i", 0.4562, 0.1264, 1.0043], ["Cu", "2i", 0.2709, 0.4596, 0.4296], ["C", "2i", 0.0032, 0.2048, 0.2921], ["C", "2i", 0.0249, 0.2775, 0.5262], ["C", "2i", 0.025, 0.1955, 0.0556], ["C", "2i", 0.0849, 0.3885, 0.7737], ["C", "2i", 0.1146, 0.3903, 0.6378], ["C", "2i", 0.142, 0.836, 0.4766], ["C", "2i", 0.1393, 0.2333, 0.207], ["C", "2i", 0.3, 0.4606, 0.1569], ["C", "2i", 0.2937, 0.1422, 0.2522], ["C", "2i", 0.3967, 0.6102, 0.1827], ["C", "2i", 0.4333, 0.678, 0.071], ["C", "2i", 0.4286, 0.0962, 0.7893], ["C", "2i", 0.454, 0.6917, 0.3141], ["C", "2i", 0.4601, 0.1598, 0.6774], ["C", "2i", 0.4808, 0.1772, 0.9167], ["O", "2i", 0.3226, 0.6057, 0.6992], ["O", "2i", 0.434, 0.6384, 0.4254]], "relaxed_in": "r²SCAN+rVV10", "starting_structure": "a measured one from the Crystallography Open Database"}, "ground_state": {"method": "r²SCAN+rVV10", "program": "dft", "energy_above_hull_meV_per_atom": 210, "magnetic_order": "antiferromagnetic"}, "notes_on_the_results": {"notes": ["Every transition is moved up by 1.52 eV, which makes the least direct gap 2.83 eV, as in HSE06. The band gap in HSE06 is 2.79 eV, and without phonons nothing is absorbed between the two.", "The transition across r²SCAN+rVV10's least direct gap, at the zone-boundary point k = (0, 0.5, −0.5), is forbidden or nearly so: its Kane energy 2|p|²/m is under 0.01 eV. No transition at that point up to 3.0 eV higher has a mean Kane energy of 1 eV.", "Some polarisation reaches 1 per μm at 2.83 eV, but from 2.90 to 3.14 eV none does, and only at 3.62 eV do they all. The first polarisation lies at 3° from a and the last at 37° from b, 63° apart. In between, the strongest absorption falls back to 0.00 per μm, at 3.01 eV.", "Up to 10 eV, the mean ε₂, smoothed by 0.1 eV, has peaks of 2.7 at 4.1 eV, 2.4 at 4.6 eV, 3.1 at 5.6 eV and 2.2 at 7.0 eV.", "Sunlight (AM1.5G) offers 3.2 mA/cm² above the band gap of 2.79 eV, of which a film 500 nm thick on a mirror, with no reflection at its front, absorbs 1.2. With only the radiative loss of a perfect absorber with that gap, a film's efficiency would be 2.8%. That is as uncertain as the absorption near the edge.", "The shift exceeds the gap that it corrects, so the strength of the absorption near the edge is uncertain. Where that absorption is strong, the index is uncertain too, even at long wavelengths. In a magnet one shift for all transitions is crude, and those within an ion's own shell, which colour many such crystals, are missing. Local fields, which are strong in a molecule or a molecular ion, would lower the index most along its bonds, and can halve the birefringence, though they hardly changed a carbonate's.", "A weaker band lies below the main absorption, and the onset at 1 per μm may be either's.", "The remaining notes are on the crystal's structure and ground state.", "Its volume ends 6% smaller than in the measured structure from which it began. The calculation leaves out thermal and zero-point expansion."]}, "run_times": {"this_property": ["HSE06 single point with band energies (80 atoms, 12 k-points, bands at 6 k-points, spin-polarised): 1.8 min on 32 vCPUs (Intel Xeon).", "r²SCAN+rVV10 single point with independent-particle optics (80 atoms, 75 k-points, 301 bands, k·p interpolation between the k-points, spin-polarised): 6.3 min on 16 vCPUs (AMD EPYC).", "r²SCAN+rVV10 single point with independent-particle optics (80 atoms, 75 k-points, 1 k-point for the optics, 93 empty bands, spin-polarised): 6.5 min on 16 vCPUs (AMD EPYC).", "Together these used 4.4 vCPU-hours."]}}